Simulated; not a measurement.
{"material": "amorphous SiO₂/largely crystalline HfO₂ with an oxide layer of 75% Sn and 25% Sc", "family": "dipole layers between amorphous silica and largely crystalline hafnia", "design": {"dopant": "Sc", "codopant": "Sn", "share": 75}, "added_cations_1e14_per_cm2": {"Sc": 1.81, "Sn": 5.44}, "method": "Learned potentials made this structure. NEP89 quenched the two films, and PET-MAD relaxed them, and then, with every mass set to 25 u, melted the middle of the stack at 5000 K, held it at 3200 K for 4.5 ps, cooled it to 1400 K in 9 ps and then to 100 K, and relaxed it. r²SCAN at 500 eV (PAW, Γ point, dipole correction) then relaxed it for up to 12 steps, towards 0.12 eV/Å. Atoms tagged 0 stayed where the potentials put them, and those tagged 2 moved as one body. The undoped stacks' and crystalline oxides' values were calculated beforehand in the DFT code, with the same PAW files. A threshold shift is the vacuum step of a blank, which is the same stack with a layer of HfO₂, less this stack's.", "check_against_measurements": "This method missed its check: for six elements, differences between mean shifts were 0.32 V off, where 0.25 was allowed and predicting no change gives 0.44. That supports a large change's direction, and not its size. The other quantities are unchecked. Measured with Sc alone, in other stacks: −0.05 V for a whole film of its oxide, with fixed charge taken out (Adachi et al., ECS Transactions 11(4), 157, 2007). No measured shift was compared for Sn.", "limits": "There is no silicon channel, gate metal or fixed charge, and the layer was put at the interface by hand. The potentials have no explicit long-range electrostatics. PET-MAD's energies favour large dipoles more than r²SCAN's do, so it probably exaggerates differences between layers. The slab's free faces can set its gap. The melt's height is fixed by an assumed volume for each oxide, which the added thickness mostly repeats.", "note": "This is one small glass. Its step scatters from glass to glass by 0.6 to 1.2 V, depending on the layer, so only the mean of many is a prediction. A state's shares are as the DFT code divides it among the atoms, and another division would give other shares.", "zero_of_the_shifts": "The blank only adds HfO₂ to HfO₂, which should shift nothing, yet its vacuum step lies 0.26 ± 0.05 V from that of the stack with no layer, for an unknown cause. So the zero of these shifts is unsure by about that much, and those from the blank were mostly more negative than the measured ones. This layer's mean shift is negative from the blank and positive from the stack with no layer, so the calculation doesn't show which way it moves a threshold.", "threshold_shift_of_all_cells_V": {"mean": -0.063, "standard_error": 0.071, "cells": 120, "mean_from_the_stack_with_no_layer": 0.221}, "r2SCAN": {"vacuum_step_hafnia_less_silica_eV": -1.409, "slab_gap_eV": 3.169, "highest_filled_state_shares": {"Si": 0.0, "O": 0.96, "Hf": 0.02, "Sn": 0.01, "Sc": 0.01}, "lowest_empty_state_shares": {"Si": 0.02, "O": 0.59, "Hf": 0.06, "Sn": 0.32, "Sc": 0.02}, "threshold_shift_V": -0.432, "largest_force_left_eV_per_angstrom": 0.098, "dopants": {"Sc": {"effective_coordination_number": 5.03, "oxygen_bond_angstrom": 2.102, "share_of_its_oxygens_on_Si": 0.27, "share_of_its_oxygens_on_Hf": 0.73}, "Sn": {"effective_coordination_number": 4.77, "oxygen_bond_angstrom": 2.019, "share_of_its_oxygens_on_Si": 0.22, "share_of_its_oxygens_on_Hf": 0.65}}, "Si_O_Si_bridges": 44, "oxygens_on_one_Si": 8, "O_O_bonds": 0}, "structure_from_the_learned_potentials": {"cell_angstrom": [10.5, 10.5, 29.0], "elements": "Si O O O O Si Si O O O Si O Si O O Si Si O Si Si O O O O O O O Si O O Si O O O O O O O Si O Si Si O O Si O Si O O O O Si O O O O Si O O O Si O O Si O O Si O O Si Si Si O O O O Hf O O Hf Hf O O O O O Hf O O O O O Hf O O O Hf O O O O O O Hf O O Hf Hf Hf O O O O O Hf O O Hf Hf Hf O O Hf O O Hf O O O O Hf Hf O O Hf O Hf O Hf Hf O Hf Hf O O Sn O O O O O Sn Sn Sc Sn O O O Sn O O O O O Sn O Sc", "tags": "11111010010010001101010101001101001111001001101010010010000111100101101111211121121112111212112221221111212212122111111222222121212211222212222211111111111111111111111", "positions_angstrom": [[8.829, 9.995, 11.799], [8.248, 7.194, 13.135], [2.679, 8.583, 11.292], [0.396, 6.916, 13.121], [5.16, 5.623, 17.978], [1.683, 9.349, 5.891], [9.058, 6.912, 9.589], [3.358, 4.165, 8.486], [4.925, 0.256, 5.648], [7.683, 7.648, 10.21], [9.61, 0.079, 6.075], [5.833, 0.377, 8.115], [3.549, 2.038, 11.222], [0.012, 7.313, 8.767], [5.95, 8.423, 5.319], [5.747, 9.278, 8.385], [8.599, 2.148, 10.03], [3.499, 7.043, 15.92], [7.364, 8.308, 6.163], [6.395, 2.582, 12.256], [2.105, 6.207, 7.734], [0.653, 4.441, 12.434], [8.967, 1.576, 5.897], [8.864, 4.998, 14.709], [4.511, 8.769, 7.44], [5.548, 9.081, 9.936], [7.072, 8.589, 7.746], [4.584, 9.181, 5.845], [9.721, 8.668, 11.492], [4.799, 2.819, 11.904], [1.116, 0.447, 8.196], [2.099, 2.778, 11.286], [8.209, 4.13, 6.587], [3.106, 8.949, 5.168], [0.851, 0.112, 12.192], [2.882, 6.256, 12.5], [8.85, 0.611, 10.611], [7.234, 9.407, 11.974], [8.014, 2.541, 6.819], [8.266, 6.064, 8.488], [7.826, 3.718, 14.678], [0.682, 6.831, 7.362], [0.907, 7.991, 6.284], [3.337, 0.514, 11.717], [6.446, 8.299, 11.035], [1.533, 2.036, 8.181], [9.579, 7.199, 12.245], [8.243, 2.182, 8.391], [1.4, 4.916, 9.941], [2.145, 10.183, 7.203], [6.48, 2.259, 6.411], [2.057, 10.106, 11.218], [10.131, 0.107, 7.632], [10.202, 5.732, 6.706], [1.662, 5.062, 14.628], [7.892, 6.78, 5.994], [8.597, 5.654, 6.938], [3.987, 2.076, 7.221], [8.492, 9.428, 5.755], [9.574, 6.191, 10.952], [0.847, 3.764, 10.945], [3.593, 6.458, 9.955], [7.319, 2.697, 10.889], [5.31, 1.259, 6.852], [0.48, 10.253, 5.197], [3.822, 1.894, 9.652], [3.064, 2.584, 8.419], [1.458, 10.399, 9.709], [5.209, 7.466, 11.747], [2.675, 5.5, 9.054], [3.603, 7.242, 11.387], [1.478, 5.713, 13.174], [0.261, 7.95, 19.969], [8.937, 2.495, 14.703], [1.937, 9.35, 22.019], [2.165, 2.869, 18.134], [2.882, 1.619, 16.627], [7.153, 0.647, 15.901], [8.936, 9.35, 22.017], [3.665, 9.521, 18.328], [2.018, 6.91, 19.684], [3.688, 9.024, 23.831], [9.044, 10.404, 13.379], [10.453, 3.184, 16.701], [0.178, 0.166, 20.127], [1.933, 1.378, 21.817], [0.386, 4.167, 18.432], [0.269, 5.432, 20.192], [3.777, 5.507, 20.203], [5.436, 4.099, 22.017], [8.284, 2.556, 18.202], [8.937, 4.102, 22.021], [5.551, 6.966, 19.626], [5.518, 8.658, 17.98], [3.686, 1.331, 23.772], [0.185, 6.583, 23.782], [3.688, 10.463, 22.301], [3.442, 10.164, 16.257], [7.187, 6.582, 23.777], [1.938, 4.102, 22.016], [2.02, 8.33, 18.14], [7.084, 0.618, 20.156], [3.637, 0.137, 20.134], [5.285, 1.57, 19.711], [0.189, 3.772, 23.83], [7.368, 7.97, 19.571], [5.436, 7.878, 23.407], [0.186, 10.465, 22.302], [7.22, 4.504, 18.001], [7.185, 3.772, 23.832], [3.592, 2.727, 20.159], [0.186, 9.026, 23.83], [8.934, 1.378, 21.82], [9.39, 7.894, 17.891], [3.768, 4.148, 18.694], [0.119, 2.656, 19.732], [5.861, 6.004, 14.513], [8.941, 1.29, 19.689], [9.109, 6.751, 19.642], [8.936, 7.878, 23.408], [8.938, 6.63, 21.823], [3.688, 6.582, 23.779], [5.436, 2.627, 23.407], [5.434, 1.377, 21.821], [0.186, 1.332, 23.774], [1.894, 1.55, 19.749], [7.185, 9.023, 23.832], [4.453, 1.101, 17.938], [5.434, 6.625, 21.824], [7.283, 6.45, 16.977], [8.936, 2.627, 23.406], [1.936, 7.879, 23.411], [6.971, 3.809, 16.067], [7.146, 5.473, 20.008], [0.187, 5.217, 22.308], [5.437, 9.349, 22.015], [3.687, 5.216, 22.306], [7.187, 1.331, 23.778], [6.951, 10.18, 14.206], [7.187, 5.214, 22.305], [1.935, 6.63, 21.826], [1.937, 2.627, 23.403], [7.188, 10.465, 22.304], [3.686, 3.773, 23.831], [1.662, 1.796, 14.895], [4.66, 5.472, 15.935], [1.808, 9.012, 14.203], [8.83, 10.448, 18.128], [5.755, 3.324, 18.9], [3.889, 3.71, 16.505], [2.033, 5.393, 18.294], [7.533, 8.613, 17.553], [3.57, 8.713, 14.93], [0.39, 3.553, 14.841], [7.686, 6.651, 14.978], [1.85, 0.416, 18.055], [6.938, 3.696, 13.322], [7.713, 8.6, 15.505], [8.864, 1.439, 16.525], [10.252, 0.088, 15.959], [6.502, 1.192, 13.014], [9.985, 3.012, 10.399], [3.822, 7.995, 19.817], [9.136, 5.154, 18.294], [0.609, 0.072, 14.174], [5.239, 9.227, 14.125], [0.253, 9.308, 18.403]]}, "structure_after_r2SCAN": {"cell_angstrom": [10.5, 10.5, 29.0], "elements": "Si O O O O Si Si O O O Si O Si O O Si Si O Si Si O O O O O O O Si O O Si O O O O O O O Si O Si Si O O Si O Si O O O O Si O O O O Si O O O Si O O Si O O Si O O Si Si Si O O O O Hf O O Hf Hf O O O O O Hf O O O O O Hf O O O Hf O O O O O O Hf O O Hf Hf Hf O O O O O Hf O O Hf Hf Hf O O Hf O O Hf O O O O Hf Hf O O Hf O Hf O Hf Hf O Hf Hf O O Sn O O O O O Sn Sn Sc Sn O O O Sn O O O O O Sn O Sc", "tags": "11111010010010001101010101001101001111001001101010010010000111100101101111211121121112111212112221221111212212122111111222222121212211222212222211111111111111111111111", "positions_angstrom": [[8.859, 10.045, 11.727], [8.279, 7.335, 13.065], [2.725, 8.61, 11.275], [0.433, 7.002, 13.047], [5.167, 5.798, 17.757], [1.683, 9.349, 5.891], [9.057, 6.925, 9.574], [3.358, 4.165, 8.486], [4.925, 0.256, 5.648], [7.688, 7.665, 10.193], [9.61, 0.079, 6.075], [5.833, 0.377, 8.115], [3.533, 2.071, 11.218], [0.012, 7.313, 8.767], [5.95, 8.423, 5.319], [5.747, 9.278, 8.385], [8.598, 2.198, 10.006], [3.494, 7.178, 15.709], [7.364, 8.308, 6.163], [6.383, 2.692, 12.166], [2.105, 6.207, 7.734], [0.675, 4.5, 12.426], [8.967, 1.576, 5.897], [8.882, 5.133, 14.562], [4.511, 8.769, 7.44], [5.545, 9.087, 9.933], [7.072, 8.589, 7.746], [4.584, 9.181, 5.845], [9.747, 8.721, 11.392], [4.772, 2.892, 11.87], [1.116, 0.447, 8.196], [2.078, 2.803, 11.277], [8.209, 4.13, 6.587], [3.106, 8.949, 5.168], [0.851, 0.154, 12.12], [2.913, 6.289, 12.48], [8.874, 0.672, 10.563], [7.258, 9.484, 11.898], [8.014, 2.541, 6.819], [8.266, 6.064, 8.488], [7.842, 3.862, 14.505], [0.682, 6.831, 7.362], [0.907, 7.991, 6.284], [3.335, 0.55, 11.728], [6.466, 8.324, 11.024], [1.533, 2.036, 8.181], [9.608, 7.275, 12.183], [8.243, 2.182, 8.391], [1.395, 4.946, 9.936], [2.145, 10.183, 7.203], [6.48, 2.259, 6.411], [2.079, 10.124, 11.193], [10.131, 0.107, 7.632], [10.202, 5.732, 6.706], [1.655, 5.156, 14.605], [7.892, 6.78, 5.994], [8.597, 5.654, 6.938], [3.987, 2.076, 7.221], [8.492, 9.428, 5.755], [9.574, 6.211, 10.94], [0.837, 3.803, 10.939], [3.604, 6.462, 9.94], [7.298, 2.766, 10.805], [5.31, 1.259, 6.852], [0.48, 10.253, 5.197], [3.81, 1.893, 9.656], [3.064, 2.584, 8.419], [1.482, 10.388, 9.688], [5.24, 7.47, 11.727], [2.675, 5.5, 9.054], [3.64, 7.262, 11.359], [1.498, 5.797, 13.148], [0.297, 8.131, 19.734], [8.934, 2.623, 14.495], [1.973, 9.551, 21.797], [2.19, 3.04, 17.908], [2.971, 1.794, 16.424], [7.202, 0.797, 15.77], [8.971, 9.551, 21.795], [3.706, 9.702, 18.123], [2.054, 7.092, 19.46], [3.723, 9.224, 23.61], [9.07, 10.47, 13.295], [10.403, 3.244, 16.543], [0.226, 0.348, 19.898], [1.968, 1.578, 21.595], [0.419, 4.336, 18.229], [0.31, 5.612, 19.968], [3.811, 5.698, 19.981], [5.472, 4.299, 21.796], [8.274, 2.723, 18.045], [8.973, 4.302, 21.799], [5.58, 7.155, 19.412], [5.564, 8.833, 17.784], [3.722, 1.532, 23.55], [0.221, 6.784, 23.56], [3.724, 10.663, 22.079], [3.54, 10.339, 16.044], [7.222, 6.782, 23.555], [1.973, 4.302, 21.794], [2.067, 8.504, 17.92], [7.116, 0.791, 19.95], [3.68, 0.326, 19.917], [5.328, 1.756, 19.503], [0.225, 3.973, 23.609], [7.407, 8.162, 19.39], [5.472, 8.078, 23.186], [0.221, 10.665, 22.08], [7.253, 4.664, 17.829], [7.221, 3.973, 23.611], [3.617, 2.906, 19.944], [0.221, 9.226, 23.609], [8.97, 1.579, 21.599], [9.423, 8.073, 17.678], [3.791, 4.32, 18.492], [0.154, 2.836, 19.521], [5.903, 6.154, 14.378], [8.981, 1.465, 19.497], [9.15, 6.93, 19.418], [8.971, 8.079, 23.186], [8.973, 6.83, 21.601], [3.723, 6.782, 23.558], [5.471, 2.827, 23.185], [5.47, 1.578, 21.599], [0.222, 1.532, 23.552], [1.929, 1.722, 19.527], [7.22, 9.224, 23.61], [4.511, 1.28, 17.734], [5.47, 6.826, 21.602], [7.327, 6.614, 16.861], [8.972, 2.827, 23.185], [1.971, 8.08, 23.189], [7.003, 3.948, 15.899], [7.179, 5.661, 19.788], [0.222, 5.417, 22.086], [5.473, 9.549, 21.793], [3.723, 5.416, 22.084], [7.223, 1.531, 23.556], [6.985, 10.292, 14.096], [7.223, 5.414, 22.084], [1.971, 6.83, 21.604], [1.972, 2.827, 23.181], [7.223, 10.665, 22.082], [3.722, 3.973, 23.609], [1.674, 1.916, 14.732], [4.657, 5.62, 15.747], [1.794, 9.105, 14.138], [8.846, 10.614, 17.958], [5.774, 3.518, 18.722], [3.942, 3.838, 16.299], [2.06, 5.565, 18.079], [7.575, 8.827, 17.4], [3.601, 8.861, 14.757], [0.388, 3.633, 14.676], [7.713, 6.785, 14.889], [1.924, 0.581, 17.838], [6.927, 3.854, 13.171], [7.738, 8.741, 15.379], [8.894, 1.633, 16.366], [10.266, 0.228, 15.858], [6.527, 1.319, 12.941], [9.97, 3.07, 10.404], [3.862, 8.18, 19.599], [9.178, 5.311, 18.088], [0.624, 0.176, 14.09], [5.275, 9.333, 13.949], [0.303, 9.494, 18.163]]}, "run_times": ["melt and quench of 2 cells with the learned potential PET-MAD, 64 runs (167 atoms): 2,119 to 5,516 s each on 4 vCPUs (AMD EPYC, Intel Xeon).", "r²SCAN relaxation, 127 runs (167 atoms): 116 to 1,240 s each on 16 vCPUs (AMD EPYC, Intel Xeon).", "HSE06 single point, 4 runs (167 atoms): 439 to 842 s each on 16 vCPUs (AMD EPYC, Intel Xeon)."]}